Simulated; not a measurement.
{"formula": "Y2S3", "space_group": "R-3c", "property": "band gap under pressure", "method": {"name": "r²SCAN+rVV10, from cells of slightly less and more volume with the shape and atoms relaxed, at 0 K", "program": "dft", "known_error": "In our tests of r²SCAN on nine mostly stiff crystals without moments, the gap's dE/d ln V was on average 1.0 eV from the measured one and its dE/dP 7 meV per GPa, though a soft crystal's error per GPa can be many times that."}, "notes": ["The remaining notes are on the crystal's structure and ground state.", "The gap in r²SCAN+rVV10 is typically 20 to 30% too narrow, by our tests."], "caution": "Some of these results are doubtful; see the notes after them.", "values": {"gap_slope_with_pressure_meV_per_GPa": -12.4, "gap_slope_with_log_volume_eV": 0.96, "least_direct_gap_slope_with_log_volume_eV": 0.04, "hydrostatic_bulk_modulus_GPa": 77.5}, "structure": {"cell": {"a": 6.875, "c": 18.439}, "sites": [["Y", "12c", 0, 0, 0.1493], ["S", "18e", 0.3013, 0, 0.25]], "relaxed_in": "r²SCAN+rVV10", "starting_structure": "a calculated one from the Alexandria database"}, "ground_state": {"method": "r²SCAN+rVV10", "program": "dft", "energy_above_hull_meV_per_atom": 31, "band_gap_eV": 2.82, "magnetic_order": "none"}, "notes_on_the_results": {"notes": ["With 2% less and more volume (steps of 0.02 in ln V), and the shape and atoms relaxed, the pressure changes by +1.61 and −1.49 GPa, which is a bulk modulus of 77.5 GPa. Each 1% of volume changes a by 0.28% and c by 0.43%.", "The r²SCAN+rVV10 gap changes by −20 meV when squeezed and by +18 meV when stretched, so dE/d ln V is 0.96 eV and dE/dP is −12.4 meV per GPa.", "The least direct gap changes by −2 meV when squeezed and by 0 meV when stretched, so its dE/d ln V is 0.04 eV and its dE/dP is −0.5 meV per GPa. The two sides differ, so that slope is rough.", "A slope of under 1 eV in the volume is within the method's error, so even its sign is unsure.", "The remaining notes are on the crystal's structure and ground state.", "The crystal lies 31 meV per atom above another structure of this formula, one from the Materials Project in space group Pnma.", "Another structure of this formula, a measured one (COD 4030479) in space group P2_1/m, lies 21 meV per atom below the crystal."]}, "run_times": {"this_property": ["r²SCAN+rVV10 relaxation in a fixed cell, 5 runs (10 atoms, 196 k-points): from 4 s (3 steps) to 12 s (4 steps) on 16 vCPUs, summing to 37 s.", "r²SCAN+rVV10 single point with band energies, 3 runs (10 atoms, 50 k-points, bands at 29 k-points): 15 to 16 s each on 4 vCPUs (Intel Xeon), summing to 46 s.", "Together these used 13 vCPU-minutes."]}}